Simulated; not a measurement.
{"formula": "Sb", "space_group": "R-3m", "property": "relaxed structure and ground state", "method": {"name": "vdW-DF-cx", "program": "VASP 6.6.1", "in_general": "The crystal is relaxed with density functional theory in VASP, a plane-wave PAW code, using vdW-DF-cx, a nonlocal van der Waals functional, with spin. DFT starts from a learned potential's guess (PET-MAD or PET-OMat) where that lies near the starting structure, and from the starting structure too where the guess goes far. A few collinear magnetic orders are tried wherever a moment survives, and the relaxation keeps the starting symmetry unless such an order lowers it. All this is at 0 K, for perfectly ordered crystals, without zero-point energy, spin–orbit coupling or a Hubbard U. VASP gives the energies, forces and stresses, and our own optimiser moves the atoms and the cell, with the stress corrected for the finite cutoff."}, "structure": {"cell": {"a": 4.336, "c": 11.153}, "sites": [["Sb", "6c", 0, 0, 0.2348]], "relaxed_in": "vdW-DF-cx", "starting_structure": "a measured one from the Crystallography Open Database", "before_relaxation": {"space_group": "R-3m", "cell": {"a": 4.308, "c": 11.274}, "sites": [["Sb", "6c", 0, 0, 0.2335]]}}, "values": {"volume_Å3_per_atom": 30.27, "density_g_per_cm3": 6.68, "formation_energy_eV_per_atom": 0.0, "band_gap_eV": 0.0, "magnetic_order": "none"}, "measured": ["Measured at 299 K: a = 4.308 Å and c = 11.274 Å (Schiferl and Barrett, Journal of Applied Crystallography, 1969; COD 9009655). The relaxed volume is 0.2% larger. In the measured cell, the relaxed fractional coordinates put every atom within 0.02 Å of its measured place."], "notes_on_the_results": {"notes": ["Relaxed Sb: space group R-3m, 2 atoms in the primitive cell, 30.27 Å³ per atom, 6.68 g/cm³", "Neighbours: Sb has 6 Sb (3 at 2.93 and 3 at 3.33 Å) [octahedron, uneven bonds, angles 81 to 96°].", "The strongest bonds, judged by their lengths, form a three-dimensional network, which would be layers without the Sb–Sb bonds of 3.33 Å or more.", "Formation energy: 0.000 eV per atom, from rhombohedral Sb (space group R-3m).", "Magnetism: no moments survive from a start with parallel spins.", "Band gap (vdW-DF-cx): none, as the valence and conduction bands overlap, by at least 0.35 eV. The density of states at the Fermi level, averaged over about 0.1 eV, is 0.07 per eV per atom."]}, "run_times": {"this_calculation": ["VASP, vdW-DF-cx single point (2 atoms, 108 k-points, spin-polarised, light settings): 24 s on 16 vCPUs (AMD EPYC).", "The learned potential PET-OMat, finite-difference Hessian to precondition DFT's relaxation, 2 runs (2 atoms): 7 to 8 s each on 4 vCPUs (Intel Xeon).", "VASP, vdW-DF-cx relaxation, 2 runs (2 atoms): 60 s (7×7×7 k-mesh, 4 steps) and 84 s (162 k-points, 5 steps) on 16 vCPUs (AMD EPYC).", "VASP, vdW-DF-cx single point with band energies (2 atoms, 7×7×7 k-mesh, bands at 966 k-points): 83 s on 16 vCPUs (AMD EPYC).", "Together these used 68 vCPU-minutes."]}}